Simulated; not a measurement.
{"formula": "CaScSb", "space_group": "I4/mmm", "property": "relaxed structure and formation energy", "method": {"name": "r²SCAN+rVV10", "program": "dft"}, "notes": ["A learned potential took the relaxation's first steps, and DFT finished it. No distortion of lower symmetry was looked for, except any that an order of spins or orbitals brings, so the crystal may be unstable against one.", "The values with spin–orbit coupling rest on a further run, with no atom moved and the spins started along c. All the others leave it out.", "The hull is built from a list of measured and predicted phases of these elements, in the same method. Most of those were relaxed by a learned potential and then loosely by DFT, which in a few left the potential's cell as it was.", "In our tests the cohesive energies of 22 transition metals missed by 0.4 eV per atom on average, and a compound carries its elements' errors in proportion.", "The states at the Fermi level are averaged over about 0.1 eV.", "The formation energy is relative to fcc Ca, hcp Sc (ferromagnetic in r²SCAN+rVV10, unlike the real metal; the moments lower that metal by about 40 meV per Sc atom) and rhombohedral Sb.", "Our list of phases has no other structure of this formula, so none was compared.", "r²SCAN+rVV10 can give a metal moments that are too large, or that the real one lacks, and can choose the wrong order."], "caution": "Some of these results are doubtful; see the notes after them.", "values": {"formation_energy_eV_per_atom": -1.007, "energy_above_hull_meV_per_atom": 0, "cohesive_energy_eV_per_atom": 4.08, "band_gap_eV": 0.0, "states_at_fermi_level_per_eV_per_atom": 0.49, "unenhanced_sommerfeld_coefficient_mJ_per_K2_per_mol_of_atoms": 1.14, "density_g_per_cm3": 4.19, "volume_Å3_per_atom": 27.35, "magnetic_order": "ferromagnetic", "kind_of_order_is_decided_in_this_method": false, "net_moment_μB_per_formula_unit": 0.75, "formation_energy_with_spin_orbit_eV_per_atom": -1.006, "band_gap_with_spin_orbit_eV": 0.0, "states_at_fermi_level_with_spin_orbit_per_eV_per_atom": 0.49, "dimensions_of_bonding": 3, "is_polar": false, "nearest_neighbours_Å": {"Sc–Sb": 3.07, "Ca–Sb": 3.22}, "neighbours": {"Ca": "5 Sb (1 at 3.22 and 4 at 3.26 Å) and 4 Sc at 3.57 Å", "Sc": "4 Sb at 3.07 Å, 4 Sc at 3.19 Å and 4 Ca at 3.57 Å", "Sb": "4 Sc at 3.07 Å and 5 Ca (1 at 3.22 and 4 at 3.26 Å)"}, "lowest_mixture_of_other_formulas": [{"formula": "Ca5Sb3", "space_group": "Pnma", "share_of_atoms": 0.533, "formation_energy_eV_per_atom": -1.196, "structure_is_from": "the Materials Project"}, {"formula": "Sc2Sb", "space_group": "P4/nmm", "share_of_atoms": 0.4, "formation_energy_eV_per_atom": -0.915, "structure_is_from": "the Materials Project"}, {"formula": "Sc", "share_of_atoms": 0.067}], "energy_above_that_mixture_meV_per_atom": -3}, "structure": {"cell": {"a": 4.506, "c": 16.161}, "sites": [["Ca", "4e", 0, 0, 0.1716], ["Sc", "4c", 0, 0.5, 0], ["Sb", "4e", 0, 0, 0.3712]], "relaxed_in": "r²SCAN+rVV10", "before_relaxation": {"source": "a calculated one, made by putting other elements into a structure from the Materials Project or the Crystallography Open Database and relaxing it with the learned potential PET-OMat", "space_group": "I4/mmm", "cell": {"a": 4.524, "c": 16.283}, "sites": [["Ca", "4e", 0, 0, 0.1722], ["Sc", "4c", 0, 0.5, 0], ["Sb", "4e", 0, 0, 0.3723]]}}, "notes_on_the_results": {"notes": ["The relaxed crystal is itself among the listed phases, one from Alexandria.", "The magnetic order is undecided, since the lowest states are too close to rank with confidence."], "on_the_method": {"known_error": "On compounds with a large volume per atom in our tests, it missed measured formation enthalpies by 0.06 eV per atom and volumes by 1.7% on average. Its competing phases and elements may have used any of our builds. Put on one zero, their energies agreed within 0.13 meV per atom in nine of ten, but about one magnetic run in fifty ended in another state."}}, "run_times": {"relaxation_and_ground_state": ["r²SCAN+rVV10 single point, 5 runs (6 atoms): from 8 s (75 k-points, spin-polarised) to 22 s (512 k-points, spin-polarised) on 4 vCPUs (AMD EPYC), summing to 63 s.", "r²SCAN+rVV10 single point, 9 runs (spin-polarised): from 8 s (12 atoms, 144 k-points, light settings) to 29 s (24 atoms, 108 k-points, light settings) on 16 vCPUs (AMD EPYC), summing to 2.2 min.", "r²SCAN+rVV10 relaxation (6 atoms, 243 k-points, spin-polarised, 4 steps): 8 s on 16 vCPUs (AMD EPYC).", "r²SCAN+rVV10 single point (6 atoms, 288 k-points, spin-polarised, light settings): 53 s on 4 vCPUs (AMD EPYC).", "r²SCAN+rVV10 single point with band energies (6 atoms, 512 k-points, bands at 157 k-points, spin-polarised): 15 s on 16 vCPUs (AMD EPYC).", "r²SCAN+rVV10 single point with density of states (6 atoms, 147 k-points, 1,176-point k-mesh for the density of states, spin-polarised): 7 s on 16 vCPUs (AMD EPYC).", "r²SCAN+rVV10+SOC single point with density of states (6 atoms, 147 k-points, 1,176-point k-mesh for the density of states): 22 s on 16 vCPUs (AMD EPYC).", "Together these used 57 vCPU-minutes."]}}